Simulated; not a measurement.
{"formula": "GaTe", "space_group": "R-3m", "property": "lattice thermal conductivity", "of": {"temperature_K": 600}, "method": {"name": "the phonons' Boltzmann equation with three-phonon, four-phonon and isotope scattering, and wave-like tunnelling between branches, on forces from r²SCAN+rVV10", "program": "The DFT code, phono3py 4.13 and FourPhonon 1.3, with our own scripts for the force constants", "known_error": "In our test of r²SCAN+rVV10 near 300 K on 14 crystals of layers or chains, and none of molecules, it was typically a factor of 1.4 from the measured value, and mostly too high."}, "notes": ["The conductivity is a mean over directions, for the perfect lattice as it is at 0 K, whether or not that survives to this temperature.", "The force constants were fitted to the forces in 108 randomly displaced supercells, with Born charges found by perturbation theory with r²SCAN.", "Across weak bonds the value is the least sure: in three layered crystals, other random supercells moved it by 11 to 24%, and the ratio of the best direction to the worst by up to 37%.", "The strongest bonds set the cubic forces' share, which says little of a loosely held atom.", "The carriers' medians are weighted by the heat that each mode carries, and that of the free path needn't be the product of the other two. These medians follow whichever modes still carry the heat, so more scattering can raise them.", "The carriers' speed along a direction is only its part that way, and the figures that name no direction are of the mean.", "Branches are counted from the lowest at each wavevector.", "The phonons' mesh has 3,969 wavevectors, and a listed mode's share of the heat is that of all its equivalent wavevectors together. The modes nearest Γ also stand for the longer waves that the mesh misses, so their shares, and those of the lowest frequencies, depend on the mesh. The four-phonon rates are sampled at random, so the lifetime and share of a mode that is scattered mostly that way can be far off.", "Tunnelling between branches is in the conductivity, and is left out of the shares of the heat and of the medians.", "The grains' walls are taken to scatter every phonon. The values by axis within one grain include tunnelling.", "Wavevectors q are in the reciprocal axes of the conventional cell.", "The values leave out spin–orbit coupling."], "caution": "Some of these results are doubtful; see the notes after them.", "values": {"conductivity_W_per_m_K": 4.3, "conductivity_by_axis_W_per_m_K": {"a": 6.1, "b": 6.1, "c": 0.75}, "isotopically_pure_conductivity_W_per_m_K": 4.4, "conductivity_in_100_nm_grains_W_per_m_K": 2.8, "conductivity_by_axis_within_one_100_nm_grain_W_per_m_K": {"a": 4.0, "b": 4.0, "c": 0.43}, "frequency_below_which_heat_is_carried_in_100_nm_grains_cm-1": {"50%": 49, "90%": 83}, "percent_of_heat_by_the_lowest_three_branches_in_100_nm_grains": 66, "lattice_thermal_diffusivity_mm2_per_s": 3.2, "isochoric_heat_capacity_MJ_per_m3_K": 1.35, "heat_carriers": {"median_free_path_nm": 40, "median_speed_km_per_s": 1.8, "median_lifetime_ps": 20, "percent_of_heat_capacity_that_carries_half_the_heat": 2.5}, "heat_carriers_along_the_best_direction": {"median_speed_km_per_s": 1.5, "median_lifetime_ps": 20, "percent_of_heat_capacity_that_carries_half_the_heat": 1.7}, "heat_carriers_along_the_worst_direction": {"median_speed_km_per_s": 1.1, "median_lifetime_ps": 46, "percent_of_heat_capacity_that_carries_half_the_heat": 0.17}, "frequency_below_which_heat_is_carried_cm-1": {"50%": 42, "90%": 79}, "percent_of_heat_by_frequency_cm-1": {"0 to 10": 3, "10 to 20": 17, "20 to 30": 11, "30 to 40": 14, "40 to 50": 18, "50 to 60": 12, "60 to 70": 8, "70 to 80": 7, "80 to 90": 6, "over 90": 4}, "percent_of_heat_by_branch": {"1": 16, "2": 31, "3": 28, "4": 13, "5": 10, "6": 2, "7 to 12": 1}, "modes_that_carry_the_most_heat": [{"branch": 3, "at": "q = (1/21, 0, 0)", "equivalent_wavevectors": 6, "frequency_cm-1": 17, "speed_km_per_s": 3.7, "lifetime_ps": 140, "percent_of_heat": 4.6}, {"branch": 2, "at": "q = (1/21, 0, 0)", "equivalent_wavevectors": 6, "frequency_cm-1": 10, "speed_km_per_s": 2.1, "lifetime_ps": 200, "percent_of_heat": 2.1}, {"branch": 3, "at": "q = (0, 1/21, 1/3)", "equivalent_wavevectors": 6, "frequency_cm-1": 18, "speed_km_per_s": 3.3, "lifetime_ps": 76, "percent_of_heat": 1.8}, {"branch": 3, "at": "q = (1/21, 0, 1/3)", "equivalent_wavevectors": 6, "frequency_cm-1": 19, "speed_km_per_s": 3.3, "lifetime_ps": 60, "percent_of_heat": 1.4}, {"branch": 3, "at": "q = (1/21, 1/21, 1/3)", "equivalent_wavevectors": 12, "frequency_cm-1": 29, "speed_km_per_s": 3.2, "lifetime_ps": 38, "percent_of_heat": 1.3}, {"branch": 2, "at": "q = (1/21, 1/21, 1/3)", "equivalent_wavevectors": 12, "frequency_cm-1": 18, "speed_km_per_s": 2.2, "lifetime_ps": 63, "percent_of_heat": 1.0}, {"branch": 3, "at": "q = (1/21, 1/21, 0)", "equivalent_wavevectors": 6, "frequency_cm-1": 28, "speed_km_per_s": 3.3, "lifetime_ps": 51, "percent_of_heat": 1.0}, {"branch": 3, "at": "q = (2/21, 1/21, 0)", "equivalent_wavevectors": 12, "frequency_cm-1": 41, "speed_km_per_s": 2.8, "lifetime_ps": 40, "percent_of_heat": 1.0}], "heat_capacity_weighted_anharmonic_linewidth_percent_of_frequency": 1.8, "cubic_forces_at_classical_thermal_displacements_percent_of_harmonic": 26, "four_phonon_percent_of_heat_carrying_phonons_scattering": 20, "tunnelling_percent_of_conductivity": 1}, "structure": {"cell": {"a": 4.083, "c": 25.264}, "sites": [["Ga", "6c", 0, 0, 0.0478], ["Te", "6c", 0, 0, 0.2361]], "relaxed_in": "r²SCAN+rVV10", "starting_structure": "a guess, made by putting other elements into another crystal's structure, and relaxing or resizing it with learned potentials"}, "ground_state": {"method": "r²SCAN+rVV10", "program": "dft", "energy_above_hull_meV_per_atom": 6, "magnetic_order": "none"}, "notes_on_the_results": {"notes": ["The conductivity would be 33% higher without four-phonon scattering, and 10% lower in the relaxation-time approximation.", "Our own correction for the longest sound waves, which phono3py's mesh samples poorly, gives 6% of the conductivity.", "By the fitted force constants, the lowest optical mode at Γ is 48 cm⁻¹, moving the atoms mostly perpendicular to c, with 65% of its kinetic energy on Te and 35% on Ga; and the lowest mode of the waves that double the cell, at q = (0, 0, 3/2), is 18 cm⁻¹, moving the atoms mostly perpendicular to c, with 64% of its kinetic energy on Te and 36% on Ga. Under 40 cm⁻¹ the fit can be off by tens of cm⁻¹, and can hide a weak instability. A mode can be low because its atoms are heavy, so these shares needn't show which atom is held most loosely.", "A separate calculation of its harmonic spectrum, by frozen waves, found no imaginary mode at its own wavevectors.", "The remaining notes are on the crystal's structure and ground state.", "The crystal lies 6 meV per atom above another structure of this formula, a measured one (COD 2107252) in space group C2/m.", "In r²SCAN+rVV10, a gap as narrow as this crystal's is often half the real one, or less."]}, "run_times": {"this_property": ["Drawing of randomly displaced supercells: 1 s on 4 vCPUs (AMD EPYC).", "r²SCAN+rVV10 single point, 112 runs: from 6 s (16 atoms, 36 k-points) to 44 s (32 atoms, 60 k-points) on 16 vCPUs (AMD EPYC), summing to 30 min.", "r²SCAN DFPT permittivity and Born charges with their ground state (4 atoms, 242 k-points, 512-point k-mesh for the density and further k-points of its own for the field's response): 1.9 min on 4 vCPUs (Intel Xeon).", "phono3py and FourPhonon, phonon Boltzmann transport with three-phonon scattering and randomly sampled four-phonon processes, after a fit of force constants to given forces (4 atoms, 3,969 three-phonon q-points): 5.8 min on 16 vCPUs (AMD EPYC).", "Together these used 9.7 vCPU-hours."]}}